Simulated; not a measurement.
{"formula": "InCrS3", "space_group": "P2_1/m", "property": "electric field gradients and quadrupole couplings", "method": {"name": "r²SCAN+rVV10", "program": "dft", "known_error": "In our tests on 74 crystals, none a known magnet or with a U, 83 quadrupole couplings lay typically 10% from the measured ones, but small ones can be far off, and in four salts with nearly degenerate d orbitals Fe's Mössbauer splittings were mostly 1.6 to 3 times too large."}, "notes": ["The gradients are for atoms at rest. Vzz is the tensor's principal value of largest size. A coupling is the size of eQVzz/h, for the isotope's tabulated quadrupole moment Q (Stone, IAEA, INDC(NDS)-0833, 2021). A site's number counts its element's sites in the structure's order.", "Spin–orbit coupling is left out, which can move the gradients at and beside In. In our tests it moved some heavy elements' by next to nothing, and Bi's in Bi₂Se₃ by over half.", "The gradients are those of the magnetic state, whose order, uneven filling of the orbitals or slight distortion can give a site a gradient or an asymmetry that the structure's symmetry forbids. Where it makes a site's atoms differ, the largest is given. An NQR line leaves out the hyperfine field of that order, which would split it.", "The remaining notes are on the crystal's structure and ground state.", "Without a U, the gap in r²SCAN+rVV10 of a compound with moments on an open d shell can be several times too narrow.", "r²SCAN+rVV10 can choose the wrong magnetic order, or give one to a crystal that really has none."], "caution": "Some of these results are doubtful; see the notes after them.", "structure": {"cell": {"a": 6.442, "b": 3.627, "c": 8.591, "beta": 90.7}, "sites": [["In", "2e", 0.0959, 0.25, 0.2317], ["Cr", "2e", 0.4165, 0.25, 0.8382], ["S", "2e", 0.1208, 0.25, 0.6659], ["S", "2e", 0.4585, 0.25, 0.3177], ["S", "2e", 0.7327, 0.25, -0.0015]], "relaxed_in": "r²SCAN+rVV10", "starting_structure": "a calculated one from the Alexandria database"}, "values": {"sites": {"In": {"Vzz_1e21_V_per_m2": 21.6, "asymmetry": 0.39, "Vzz_axis": "at 67° to its shortest bond (to S)", "isotope": "115In", "quadrupole_coupling_size_MHz": 403, "highest_NQR_line_MHz": 66.4}, "Cr": {"Vzz_1e21_V_per_m2": 0.68, "asymmetry": 0.94, "isotope": "53Cr", "quadrupole_coupling_size_MHz": 2.46, "highest_NQR_line_MHz": 1.4}, "S1": {"Vzz_1e21_V_per_m2": -5.57, "asymmetry": 0.36, "isotope": "33S", "quadrupole_coupling_size_MHz": 9.34, "highest_NQR_line_MHz": 4.77}, "S2": {"Vzz_1e21_V_per_m2": -6.1, "asymmetry": 0.95, "isotope": "33S", "quadrupole_coupling_size_MHz": 10.2, "highest_NQR_line_MHz": 5.83}, "S3": {"Vzz_1e21_V_per_m2": 1.07, "asymmetry": 0.97, "isotope": "33S", "quadrupole_coupling_size_MHz": 1.79, "highest_NQR_line_MHz": 1.03}}}, "ground_state": {"method": "r²SCAN+rVV10", "program": "dft", "energy_above_hull_meV_per_atom": 71, "magnetic_order": "antiferromagnetic"}, "notes_on_the_results": {"notes": ["By Löwdin's projections, In's p orbital along the axis of Vzz holds 0.43 electrons, and the two across it 0.54 each on average. These counts move charge from anions to cations, so they compare only between sites with like neighbours, and to about 0.03 electron. In our tests an imbalance of under 0.2 electron followed the gradient poorly.", "Where the asymmetry is near 1, Vzz's sign and axis say little.", "The remaining notes are on the crystal's structure and ground state.", "The crystal's relaxation moved far from the starting structure."]}, "run_times": {"this_property": ["r²SCAN+rVV10 single point with electric field gradients (20 atoms, 90 k-points, spin-polarised): 24 s on 16 vCPUs (AMD EPYC).", "r²SCAN+rVV10 single point (20 atoms, 90 k-points, spin-polarised): 28 s on 16 vCPUs (AMD EPYC).", "Together these used 14 vCPU-minutes."]}}